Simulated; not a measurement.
{"capacitor": "A film of polar (Pca2₁) HfO₂ (001), 10 cation planes thick, at the polar bulk's lattice, between Mo(110) electrodes", "model": "It's a periodic stack at 0 K, which starts as one domain with abrupt, coherent interfaces, though the search may move their outermost anions. One slab of the electrode joins the film's top to the next image's bottom, which shorts the capacitor. The cell's area is 78.5 Å², each plane has 6 of the film's cations, and the electrodes are strained onto it. Unless a change is named, the film starts stoichiometric, with each face ending in half of a plane of O, one for each outermost cation. Polarisation is counted from the cubic fluorite's, with every O kept between its two planes of cations.", "method": "Plane-wave PAW DFT in VASP 6.6.1 at 520 eV, with 2 irreducible k-points, Gaussian smearing of 0.15 eV and no spin. For each face the learned potential PET-MAD proposed structures, from a basin-hopping search of the registry and the outermost atoms' places, at one orientation of the electrode. Where it found several low ones, they were ranked by three DFT steps each, in a film of 6 cation planes whose middle was held as in the bulk. The whole stack's atoms and its third cell vector were then relaxed in r²SCAN+rVV10, with PET-MAD proposing the steps. Every other method is a single point on that structure. A barrier is the distance from the Fermi level to the film's band edge, extrapolated to its outermost cations along the straight line of the electrostatic potential at its middle's atoms, whose slope is the field. In a polar (001) fluorite that line is fitted with a tail from each face, which falls to 31% a plane, so its field is the one that the middle would have without the faces' distortions. r²SCAN+rVV10's edges are those of a crystal that repeats the film's middle, on a Γ-centred mesh and without spin–orbit coupling. Each other method's edges are those, moved by its difference from r²SCAN+rVV10 in the bulk. r²SCAN+rVV10, PBEsol, LDA and RPBE, whose gaps are too small, are each self-consistent in the whole stack, as is TASK, whose gap is wider. The values with HSE06's edges keep r²SCAN+rVV10's potential and Fermi level in the stack. The polarisation is the Berry phase of the crystal that repeats the middle, and the displacement field adds the electrons' response to the film's field, by PBEsol's optical permittivity. A layer's offset is null where it lacks a fifth or more of the bulk's anions. A contact is a pair within 1.2 times the sum of its covalent radii, and isn't a bond where anions lie between two metals.", "known_errors": "These ideal interfaces miss our marks against measured ones, which are rough, oxidised and full of defects. Our 52 barriers with HSE06's edges are a mean of 0.6 eV (28%) off, counting three that we couldn't calculate as wholly wrong, and their changes between electrodes 0.47 eV (94%), with 71% of signs right. In GaN the Fermi level always came out too near the valence band, by up to 1.2 eV. In our own tests, HSE06 in the whole stack differed from its edges alone by a mean of 0.15 eV, and by up to 0.7 (25%). An electrode twice as thick moved two stacks' barriers by up to 0.07 eV (3%), and Quantum ESPRESSO matched VASP's PBEsol barriers to a mean of 0.01 eV (under 1%). The barriers' changes on switching also miss our mark. Eight are a mean of 0.7 eV (130%) from measured ones, which is worse than guessing no change. SrRuO₃'s screening length on BaTiO₃ is 2.1 and 3.4 times two measured ones. An electrode twice as thick moved two stacks' changes by 0.05 eV (14 and 10%). Faces of nearly the same energy can have very different barriers, and the search can miss a lower one. Between HfO₂, Hf₀.₅Zr₀.₅O₂ and ZrO₂ on one electrode, beyond the usual shift between those films, 30% of the barriers differed by over 0.25 eV (14% of their mean), and the worst by 2.5 eV, which can reverse the change on switching. So such a difference may come from the face that was found, and not from the film or electrode.", "numerical_checks": "The relaxation took 6 DFT points, and left a largest force of 0.020 eV/Å. With the faces' tails fitted, r²SCAN+rVV10's voltage across the film, as the top's barrier less the bottom's, is 0.45 V, where a plain line gives 0.31. A single point with spin ended with no moment over 0.05 µB. A finer k-mesh moves PBEsol's barriers by up to 0.005 eV (0.1% of its gap), and the voltage across the film from 0.422 to 0.428 V (by 2%).", "the_film's_bulk": {"lattice": "stress-free", "atoms_in_its_cell": 12, "that_cell's_r²SCAN+rVV10_edges_A": [5.221, 5.012, 5.035], "angles_deg": [90.0, 90.0, 90.0], "gaps_eV": {"r²SCAN+rVV10": 4.95, "PBEsol": 4.36, "LDA": 4.28, "RPBE": 4.54, "TASK": 5.82, "HSE06": 6.12}, "the_polar_phase's_r²SCAN+rVV10_polarisation_across_the_film_uC_per_cm2": 54.8, "its_PBEsol_optical_permittivity": 5.0}, "the_electrodes": {"crystal": "bcc Mo", "face": "Mo(110)", "r²SCAN+rVV10_bulk_a_b_c_A": [3.14, 3.14, 3.14], "principal_strains_to_fit_the_film_percent": [2.1, 0.3], "atomic_planes": 5, "atoms_in_its_first_plane": {"Mo": 11}}, "on_switching": {"about": "The downward state is the upward one inverted. Each polarity has its own lowest interfaces, so these include any change in their bonding or registry, which a real electrode may not follow. The effective screening length is ε₀ times the barrier's change over the displacement field's, and is negative where that bonding outweighs the imperfect screening.", "either_electrode": {"electron_barrier_with_the_polarisation_pointing_away_less_towards_it_eV": {"r²SCAN+rVV10": -0.45, "PBEsol": -0.42, "LDA": -0.42, "RPBE": -0.42, "TASK": -0.48, "the_methods_agree_in_sign": "yes", "PBEsol_on_a_finer_k-mesh": -0.43}, "r²SCAN+rVV10_effective_screening_length_A": -0.034}}, "polarised_upwards": {"outcome": "It stays polar, with 104% of the bulk's polarisation across its middle.", "between_the_outermost_cation_planes_A": 22.57, "barriers_at_the_bottom_and_top_eV": {"HSE06's edges on r²SCAN+rVV10's line-up": {"for_electrons": [2.35, 2.79], "for_holes": [3.8, 3.35]}, "r²SCAN+rVV10": {"for_electrons": [1.92, 2.37], "for_holes": [3.05, 2.6]}, "PBEsol": {"for_electrons": [1.65, 2.07], "for_holes": [2.74, 2.32]}, "LDA": {"for_electrons": [1.57, 1.99], "for_holes": [2.73, 2.31]}, "RPBE": {"for_electrons": [1.78, 2.2], "for_holes": [2.79, 2.37]}, "TASK": {"for_electrons": [2.39, 2.86], "for_holes": [3.46, 2.98]}, "PBEsol_on_a_finer_k-mesh": {"for_electrons": [1.65, 2.08], "for_holes": [2.74, 2.31]}}, "upward_field_in_the_film_MV_per_cm": {"r²SCAN+rVV10": 2.0, "PBEsol": 1.9, "LDA": 1.9, "RPBE": 1.9, "TASK": 2.1}, "r²SCAN+rVV10_in_the_middle": {"upward_polarisation_of_its_structure_at_no_field_uC_per_cm2": 57.3, "upward_displacement_field_uC_per_cm2": 58.1, "strain_across_the_film_percent": -0.1}, "r²SCAN+rVV10_cation_planes_from_the_bottom": {"height_A": [0.0, 2.49, 5.02, 7.53, 10.05, 12.57, 15.08, 17.59, 20.09, 22.57], "cations'_offset_above_their_layer's_anions_A": [null, 0.28, 0.3, 0.3, 0.3, 0.3, 0.3, 0.31, 0.31, null], "that_offset_in_the_bulk_A": [0.29, 0.29, 0.29, 0.29, 0.29, 0.29, 0.29, 0.29, 0.29, 0.29], "states_at_the_Fermi_level_per_eV_and_cation": [0.099, 0.0057, 0.00029, 1.8e-05, 1.6e-06, 3.6e-06, 4.6e-05, 0.00068, 0.0079, 0.19], "cations'_mean_Bader_charge_e": [2.45, 2.66, 2.66, 2.66, 2.66, 2.66, 2.66, 2.66, 2.65, 2.3]}, "r²SCAN+rVV10_interfaces": {"bottom": {"outermost_cations_to_the_electrode's_first_plane_A": 2.79, "that_plane's_buckling_A": 0.27, "outermost_non-metals'_heights_beyond_those_cations_A": {"O": [1.14, 1.18, 1.22, 1.33, 1.34, 1.48]}, "contacts_from_the_film_to_the_electrode": [{"pair": "O–Mo", "per_nm2": 19.1, "shortest_and_mean_A": [2.06, 2.19]}, {"pair": "Hf–Mo", "per_nm2": 28.0, "shortest_and_mean_A": [2.94, 3.43]}], "Bader_charge_of_the_electrode's_nearer_half_e_per_nm2": 3.14, "outermost_non-metals'_mean_Bader_charges_e": {"O": -1.24}, "search": "PET-MAD relaxed 192 structures, and DFT tried 4. In J/m² over the chosen one they had 0.00, 0.05, 0.14, 0.19 in r²SCAN+rVV10, roughly, and 0.00, 0.03, 0.08, 0.10 on PET-MAD."}, "top": {"outermost_cations_to_the_electrode's_first_plane_A": 2.58, "that_plane's_buckling_A": 0.39, "outermost_non-metals'_heights_beyond_those_cations_A": {"O": [0.26, 0.28, 0.44, 0.48, 0.52, 0.85]}, "contacts_from_the_film_to_the_electrode": [{"pair": "O–Mo", "per_nm2": 8.9, "shortest_and_mean_A": [2.06, 2.14]}, {"pair": "Hf–Mo", "per_nm2": 28.0, "shortest_and_mean_A": [2.82, 3.23]}], "Bader_charge_of_the_electrode's_nearer_half_e_per_nm2": -0.23, "outermost_non-metals'_mean_Bader_charges_e": {"O": -1.26}, "search": "PET-MAD relaxed 192 structures, and DFT tried 4. In J/m² over the chosen one they had 0.02, 0.00, 0.07, 0.08 in r²SCAN+rVV10, roughly, and -0.02, 0.00, 0.01, 0.01 on PET-MAD."}}, "r²SCAN+rVV10_structure": {"formula": "O120Hf60Mo55", "cell_A": [[5.221, 0.0, 0.0], [0.0, 15.035, 0.0], [-0.721, 1.268, 36.659]], "only_these_atoms_are_printed": "those from 0.7 Å inside the outermost cations' planes to 3.7 Å outside", "atoms_x_y_z_A": "Mo 0.64 4.58 -2.94; Mo 3.36 3.06 -2.94; Mo 2.06 11.30 -2.89; Mo 4.86 9.98 -2.85; Mo 3.83 0.52 -2.84; Mo 2.40 8.50 -2.75; Mo 0.93 1.78 -2.73; Mo 1.50 14.25 -2.73; Mo 2.95 5.79 -2.69; Mo 5.15 7.10 -2.69; Mo 4.30 12.61 -2.66; O 1.29 9.93 -1.48; O 3.33 14.13 -1.34; O 4.06 8.69 -1.33; O 0.72 3.36 -1.22; O 3.27 4.21 -1.18; O 0.63 13.29 -1.14; Hf 5.03 4.90 -0.06; Hf 5.03 14.97 -0.02; Hf 2.40 2.63 -0.02; Hf 2.42 12.64 -0.02; Hf 2.56 7.55 0.03; Hf 5.07 9.99 0.09; O 0.79 6.61 0.58; O 3.36 10.97 0.68; O 3.36 0.96 0.69; Hf 2.79 5.08 22.53; Hf 0.06 2.48 22.55; Hf 2.72 14.96 22.55; Hf 0.18 7.60 22.56; Hf 0.15 12.64 22.59; Hf 2.81 9.83 22.62; O 2.11 6.95 22.83; O 4.74 5.73 22.85; O 0.86 0.69 23.01; O 3.42 1.74 23.05; O 4.20 11.14 23.08; O 1.56 11.31 23.42; Mo 2.19 7.25 24.95; Mo 4.91 5.67 24.98; Mo 0.78 0.28 25.03; Mo 3.26 1.73 25.11; Mo 1.42 12.65 25.14; Mo 1.56 9.89 25.15; Mo 4.47 8.54 25.18; Mo 3.73 13.99 25.20; Mo 4.12 11.27 25.20; Mo 2.67 4.42 25.31; Mo 0.31 3.10 25.34"}}, "run_times": ["r²SCAN+rVV10 relaxation of the film's bulk crystal in VASP (12 atoms): 678 s on 32 vCPUs (AMD EPYC).", "r²SCAN+rVV10, PBEsol, LDA, RPBE, TASK band edges of the film's bulk crystal in VASP (12 atoms): 100 s on 32 vCPUs (AMD EPYC).", "HSE06 band edges of the film's bulk crystal in VASP (12 atoms): 1,671 s on 32 vCPUs (AMD EPYC).", "r²SCAN+rVV10 Berry phases and PBEsol optical permittivity of the film's bulk crystal in VASP (12 atoms): 1,045 s on 32 vCPUs (AMD EPYC).", "r²SCAN+rVV10 relaxation of an electrode's bulk crystal in VASP (2 atoms): 164 s on 16 vCPUs (AMD EPYC).", "search for an interface's structure with the learned potential PET-MAD, 2 runs (127 atoms): 603 to 804 s each on 32 vCPUs (AMD EPYC, Intel Xeon).", "first relaxation of a capacitor with the learned potential PET-MAD, 8 runs (163 to 235 atoms): 17 to 67 s each on 8 vCPUs (AMD EPYC, Intel Xeon).", "r²SCAN+rVV10 relaxation of a capacitor in VASP, with steps from PET-MAD, 8 runs (163 to 235 atoms): 1,225 to 5,499 s each on 32 vCPUs (AMD EPYC, Intel Xeon).", "r²SCAN+rVV10 single point of a capacitor in VASP, with Bader charges by critic2 (235 atoms): 2,329 s on 32 vCPUs (Intel Xeon).", "PBEsol, LDA, RPBE single points of a capacitor in VASP (235 atoms): 2,981 s on 32 vCPUs (AMD EPYC).", "PBEsol single point of a capacitor in VASP (235 atoms): 1,768 s on 32 vCPUs (AMD EPYC).", "r²SCAN+rVV10 single point of a capacitor with spin in VASP (235 atoms): 3,948 s on 32 vCPUs (AMD EPYC).", "TASK single point of a capacitor in VASP (235 atoms): 2,491 s on 32 vCPUs (AMD EPYC).", "r²SCAN+rVV10 band edges and Berry phase of a crystal that repeats the film's middle in VASP (12 atoms): 90 s on 32 vCPUs (AMD EPYC)."]}